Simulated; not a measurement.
{"formula": "BaMgSi", "space_group": "Pnma", "property": "electric field gradients and quadrupole couplings", "method": {"name": "r²SCAN", "program": "dft", "known_error": "In our tests on 74 crystals, 83 quadrupole couplings of various elements lay typically 10% from the measured ones, and within 25% four times in five, though small ones can be far off."}, "notes": ["The gradients are for atoms at rest. Vzz is the tensor's principal value of largest size. A coupling is the size of eQVzz/h, for the isotope's tabulated quadrupole moment Q (Stone, IAEA, INDC(NDS)-0833, 2021)."], "caution": "Some of these results are doubtful; see the notes after them.", "values": {"sites": {"Ba": {"Vzz_1e21_V_per_m2": 9.72, "asymmetry": 0.3, "isotope": "137Ba", "quadrupole_coupling_size_MHz": 55.5, "highest_NQR_line_MHz": 28.1}, "Mg": {"Vzz_1e21_V_per_m2": 0.73, "asymmetry": 0.43, "Vzz_axis": "towards a neighbouring Si", "isotope": "25Mg", "quadrupole_coupling_size_MHz": 3.52, "highest_NQR_line_MHz": 1.02}, "Si": {"Vzz_1e21_V_per_m2": 2.05, "asymmetry": 0.8}}}, "structure": {"cell": {"a": 8.227, "b": 4.787, "c": 8.505}, "sites": [["Ba", "4c", 0.0125, 0.25, 0.18], ["Mg", "4c", 0.1411, 0.25, 0.5672], ["Si", "4c", 0.2989, 0.25, 0.8928]], "relaxed_in": "r²SCAN", "starting_structure": "a calculated one from the Open Quantum Materials Database"}, "ground_state": {"method": "r²SCAN", "program": "dft", "energy_above_hull_meV_per_atom": 53, "magnetic_order": "none"}, "notes_on_the_results": {"notes": ["Where the asymmetry is near 1, Vzz's sign and axis say little.", "The remaining notes are on the crystal's structure and ground state.", "The crystal lies 53 meV per atom above another structure of this formula, a measured one (COD 9008329) in space group P4/nmm.", "In r²SCAN, a gap as narrow as this crystal's is often half the real one, or less."]}, "run_times": {"this_property": ["r²SCAN single point with electric field gradients (12 atoms, 128 k-points): 12 s on 4 vCPUs (AMD EPYC)."]}}